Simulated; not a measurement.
{"material": "amorphous Al₈₀Ge₂₀ oxide", "nominal_atomic_percent": {"Al": 30.77, "Ge": 7.69, "O": 61.54}, "how_its_cells_were_made": "The learned potential PET-MAD-S 1.6 cooled 6 melts of about 98 atoms (starting temperature 3000 to 3600 K) at 67 to 79 K/ps, with its pressure corrected to DFT's, to 45% of their starting temperature, and then to 300 K in a few ps. VASP, in r²SCAN+rVV10 without spin, then relaxed each glass's atoms and volume at 0 K. Springs kept the hot anions from pairing. So fast a quench leaves more disorder than a real glass has, and the composition may really crystallise or unmix.", "cell": "Number 2 of 6. One cell's values scatter about the glass's.", "atoms_in_the_cell": {"Al": 30, "Ge": 7, "O": 59}, "structure": {"method": "A learned potential's quench, last relaxed in r²SCAN+rVV10 by our DFT code.", "cubic_cell_side_angstrom": 10.252, "positions_angstrom": {"Al": [[9.84, 1.25, 9.94], [6.12, 9.76, 6.87], [5.11, 4.82, 4.48], [6.69, 9.04, 4.07], [7.4, 0.61, 8.99], [9.14, 9.94, 3.59], [4.66, 7.75, 5.74], [7.19, 6.63, 6.47], [0.21, 2.67, 4.7], [7.13, 5.98, 9.8], [3.21, 2.8, 5.8], [4.17, 7.97, 8.73], [7.74, 3.31, 1.14], [7.98, 0.22, 1.38], [9.98, 6.01, 7.11], [10.15, 4.91, 2.45], [1.32, 9.48, 8.06], [4.91, 4.12, 0.72], [8.08, 3.65, 8.22], [6.91, 2.32, 5.73], [1.79, 4.23, 0.27], [2.78, 4.21, 2.96], [1.42, 7.22, 9.46], [9.32, 7.05, 4.29], [2.68, 5.17, 8.21], [5.22, 4.89, 7.54], [8.68, 8.4, 8.71], [9.4, 7.73, 1.28], [1.57, 2.25, 7.78], [1.89, 7.27, 2.33]], "Ge": [[1.58, 7.88, 5.33], [4.48, 1.97, 8.7], [4.9, 10.16, 0.63], [1.27, 1.27, 2.47], [3.94, 0.23, 3.73], [5.1, 6.96, 1.99], [8.19, 4.2, 4.3]], "O": [[5.64, 5.89, 0.57], [3.59, 3.97, 4.48], [3.54, 7.71, 2.01], [8.58, 8.61, 4.52], [1.67, 5.55, 2.73], [0.22, 4.16, 0.94], [1.82, 3.59, 8.86], [9.36, 6.55, 2.6], [2.38, 0.02, 2.97], [8.62, 2.65, 5.21], [5.84, 1.03, 8.12], [3.1, 7.09, 5.38], [4.77, 9.09, 4.43], [8.81, 10.02, 9.88], [8.52, 1.99, 8.71], [9.32, 4.45, 7.37], [8.7, 1.83, 1.08], [6.6, 3.45, 7.14], [0.85, 7.52, 0.89], [10.05, 4.33, 4.18], [8.27, 7.31, 10.17], [4.13, 6.28, 8.2], [4.65, 8.8, 7.24], [9.31, 9.33, 1.94], [1.61, 2.81, 3.27], [8.04, 5.88, 4.99], [8.66, 7.17, 7.35], [3.26, 1.73, 7.46], [6.64, 5.92, 8.1], [1.0, 1.25, 0.8], [10.23, 1.06, 3.77], [1.42, 9.29, 6.32], [2.55, 8.54, 8.95], [6.06, 3.07, 1.36], [6.56, 0.39, 0.32], [1.02, 8.12, 3.67], [5.47, 5.91, 5.85], [7.41, 9.39, 7.99], [1.27, 6.21, 7.89], [4.92, 0.35, 2.29], [3.95, 1.47, 4.91], [7.47, 0.17, 3.12], [0.75, 0.88, 8.48], [1.38, 2.62, 6.05], [3.64, 4.18, 6.95], [6.49, 8.16, 5.76], [0.16, 8.37, 8.75], [2.41, 5.78, 9.98], [0.27, 6.67, 5.54], [6.43, 7.83, 2.69], [6.63, 0.61, 5.62], [3.24, 3.79, 1.29], [6.44, 3.63, 4.52], [8.3, 4.25, 2.52], [3.85, 1.05, 10.05], [4.82, 3.67, 9.18], [4.76, 5.47, 2.91], [5.0, 8.55, 10.19], [7.81, 4.35, 9.89]]}}, "density": {"method": "The volume that VASP's r²SCAN+rVV10 gave after the learned potential's quench.", "known_error": "It was 4% from the measured density (root mean square) in 45 oxide glasses and dense films.", "g_per_cm3": 3.49}, "thermal_conductivity": {"method": "Calculated by the harmonic theory of Allen and Feldman, in r²SCAN+rVV10 without spin, by our plane-wave PAW DFT code. That relaxed the cell's atoms again at its volume, to 0.003 eV/Å, and found its force constants by perturbation theory, at 500 eV and Γ. They were interpolated to 4×4×4 wavevectors, with the long-ranged forces of the Born charges. A mode's diffusivity sums its couplings to the others by the heat flux, and we gave that sum's delta function a Gaussian's standard deviation of 1.6 meV, which is four spacings of the lower half of the modes. The modes have Bose–Einstein statistics, and the structure is frozen at every temperature. Anharmonicity, the long free paths of sound waves, any electrons' heat and a film's interfaces are left out.", "known_error": "It usually reads low, and it failed its check on films. For about 55 bulk oxide glasses at room temperature, it gave a median 0.8 of the measured value, and 0.65 to 1.1 for eight in ten. About a quarter of those were measured as diffusivities, which we multiplied by our own heat capacities. For 19 oxide and nitride films the median was 0.8 too, but that range was 0.5 to 1.6, and it predicted the changes between one laboratory's films no better than assuming none. In–Zn and In–Ga–Zn oxides read 0.45 to 0.75, and no oxide of Hf or Zr could be checked. Other temperatures are nearly unchecked, and the cold values can be much lower still, as Si₃N₄'s was at 100 K.", "at_300_k_w_per_m_k": 1.24, "along_x_y_and_z_at_300_k_w_per_m_k": [1.32, 1.16, 1.24], "by_temperature_w_per_m_k": {"100 K": 0.501, "150 K": 0.769, "200 K": 0.973, "250 K": 1.13, "300 K": 1.24, "400 K": 1.39, "500 K": 1.47, "600 K": 1.52}}, "dielectric_response": {"method": "Perturbation theory in r²SCAN+rVV10 by our DFT code, on a shifted 2×2×2 mesh, with the ions' part from the harmonic modes at Γ. One soft mode can dominate that part in a cell.", "known_error": "These weren't themselves checked against measurements. In 356 oxide cells both constants were a median 2% above those of a method in VASP, whose static constant erred by about 25% against measured oxides. That one was 1.6 to 1.8 times too high for five of nine films with much La or Zr, and only 0.4 to 0.6 of the four highest measured constants, those of Nb₂O₅, SrTa₂O₆, LaLuO₃ and a bismuth borate.", "electronic_dielectric_constant": 2.87, "static_dielectric_constant": 8.38, "mean_born_charges_e": {"Al": 2.8, "Ge": 3.28, "O": -1.81}}, "run_times": ["r²SCAN+rVV10 relaxation, perturbation theory with a field and Allen–Feldman sums in our DFT code (96 atoms): 350 s on 16 vCPUs (AMD EPYC)."]}